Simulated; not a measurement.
{"formula": "Bi3GaO6", "space_group": "Cmc2_1", "property": "surface energy and band edges", "of": {"face": "(1 1 0)", "termination": "O, with Bi at 0.10 Å, O at 0.20 Å and Ga at 1.00 Å beneath it as cut"}, "method": {"name": "r²SCAN on a slab, with HSE06 for the band edges that are marked so", "program": "dft", "known_error": "In our tests on ten faces, ionisation energies were on average 0.4 eV off in HSE06 and 0.8 in r²SCAN, and up to 1.1 and 1.7 too low (MgO), and seven faces' affinities 0.3 and 0.4 eV off on average, and up to 0.9 and 1.2; the surface energy is untested."}, "notes": ["The cut breaks 14.5 Bi–O (2.26 to 2.54 Å) bonds per nm², for the two new faces together.", "The slab is bare and stoichiometric. A learned potential (PET-OMat) chose its cut and starting positions, from which r²SCAN relaxed it, with its middle held. A reconstruction may have been missed.", "The remaining notes are on the crystal's structure and ground state.", "With spin–orbit coupling a gap in r²SCAN is usually too narrow, so it needn't be nearer the real one than the gap without."], "caution": "Some of these results are doubtful; see the notes after them.", "values": {"surface_energy_J_per_m2": null, "ionisation_energy_eV": 5.71, "electron_affinity_eV": 2.69, "ionisation_energy_hse06_eV": 6.15, "electron_affinity_hse06_eV": 2.46, "gap_at_face_eV": 3.02, "tensile_surface_stress_averaged_over_directions_N_per_m": 0.7, "outer_atoms_move_out_from_slab_middle_A": {"O": -0.28}}, "structure": {"cell": {"a": 9.516, "b": 11.87, "c": 5.447}, "sites": [["Bi", "4a", 0, 0.1005, 0], ["Bi", "8b", 0.1917, 0.3828, -0.0135], ["Ga", "4a", 0, 0.3047, 0.5409], ["O", "4a", 0, 0.276, 0.2131], ["O", "4a", 0, 0.4395, 0.7151], ["O", "8b", 0.1494, 0.0334, 0.2598], ["O", "8b", 0.1634, 0.2492, 0.6943]], "relaxed_in": "r²SCAN", "starting_structure": "a calculated one from the Alexandria database", "slab": {"atoms": 60, "thickness_A": 22.3, "surface_cell": {"a": 5.45, "b": 7.61, "gamma": 90.0}}}, "ground_state": {"method": "r²SCAN", "program": "dft", "energy_above_hull_meV_per_atom": 58, "magnetic_order": "none"}, "notes_on_the_results": {"notes": ["Relaxed in a learned potential, the crystal would itself distort in this face's cell. That may have lowered the surface energy by up to 0.04 J/m², so it isn't given as a value. The slab's free planes may have distorted too, so its other values are less sure.", "The surface stress isn't converged with thickness: a thinner slab gives 0.0 N/m.", "The values leave out spin–orbit coupling, which takes the crystal's gap from 3.02 to 2.39 eV, and can move both band edges.", "The remaining notes are on the crystal's structure and ground state.", "Without spin–orbit coupling, a wide gap in r²SCAN of an oxide of Bi is typically within about 10% of the measured edge of absorption."]}, "run_times": {"this_property": ["The learned potential PET-OMat, first guess at the structure, which DFT may not use (20 atoms): 13 s on 4 vCPUs (AMD EPYC).", "The learned potential PET-OMat, screening and relaxations of candidate slabs, 3 runs (at most 128 atoms): from 1.8 min (1 face) to 10 min (12 faces) on 16 vCPUs (AMD EPYC), summing to 15 min.", "r²SCAN relaxation in a fixed cell (40 atoms, 9 k-points, cell with vacuum, 9 steps): 61 s on 4 vCPUs (Intel Xeon 6975P-C).", "r²SCAN single point, 3 runs: from 17 s (20 atoms, 56 k-points) to 47 s (40 atoms, 12 k-points, cell with vacuum) on 4 vCPUs, summing to 86 s.", "r²SCAN relaxation in a fixed cell, 5 runs (cell with vacuum): from 19 s (40 atoms, 6 k-points, 9 steps) to 80 s (100 atoms, 6 k-points, 7 steps) on 16 vCPUs (AMD EPYC), summing to 3.8 min.", "r²SCAN single point, 4 runs (cell with vacuum): from 22 s (60 atoms, 12 k-points) to 62 s (100 atoms, 8 k-points) on 16 vCPUs (AMD EPYC), summing to 2.3 min.", "r²SCAN single point, 5 runs: from 27 s (40 atoms, 6 k-points, cell with vacuum) to 55 s (40 atoms, 12 k-points, cell with vacuum) on 4 vCPUs (AMD EPYC), summing to 3.4 min.", "r²SCAN single point with band energies, 3 runs (cell with vacuum): from 51 s (60 atoms, 12 k-points, bands at 18 k-points) to 2.9 min (100 atoms, 8 k-points, bands at 18 k-points) on 16 vCPUs (AMD EPYC), summing to 5.0 min.", "r²SCAN single point with band energies, 2 runs (20 atoms, bands at 1 k-point): 10 s (16 k-points) and 15 s (36 k-points) on 4 vCPUs (AMD EPYC).", "HSE06 single point with band energies (20 atoms, 16 k-points, bands at 3 k-points): 26 s on 16 vCPUs (AMD EPYC).", "HSE06 single point, 3 runs (cell with vacuum): from 54 s (40 atoms, 6 k-points) to 1.8 min (60 atoms, 3 k-points) on 16 vCPUs (AMD EPYC), summing to 4.1 min.", "Together these used 8.7 vCPU-hours.", "These runs were for 3 cuts of its faces together."]}}